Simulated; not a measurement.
{"formula": "Be2SnGeP4", "space_group": "I-4", "property": "point defect", "of": {"defect": "O on P's site"}, "method": {"name": "r²SCAN supercell at one k-point, searched from several starting structures in PBEsol, corrected for its size, and set against HSE06's band edges", "program": "VASP 6.6.1, with our DFT code for the band edges and the permittivity, and pydefect 0.10.1 for the correction"}, "notes": ["Charges from +1 to −3 were calculated, in a supercell of 48 atoms whose images lie 9.9 Å apart. There, at one mean-value k-point, away from Γ, VASP relaxed 16 defect structures with PBEsol, and then, with r²SCAN, the best at each charge that the defect held. A relaxation stops, often at its first step in the second functional, once it is predicted to gain under 4 meV more in the first or 8 meV in the second, and that gain is counted. One that runs out of steps may have up to 50 meV left. The size correction (after Kumagai and Oba) uses a static permittivity of 11.3 to 11.4 by axis.", "O₂ is taken as no richer than at 1000 K and 1 bar, and all else is at 0 K.", "The remaining notes are on the crystal's structure and ground state.", "The gap in r²SCAN is typically 20 to 30% too narrow, by our tests."], "caution": "Some of these results are doubtful; see the notes after them.", "values": {"host_band_gap_eV": 1.63, "stable_charges": [1, 0, -1], "transition_levels": [{"charges": "+1/0", "above_valence_band_eV": 0.42, "below_conduction_band_eV": 1.21}, {"charges": "0/-1", "above_valence_band_eV": 0.71, "below_conduction_band_eV": 0.92}], "formation_energy_with_fermi_level_at_valence_band_top_eV": {"+1": 3.05, "0": 3.46, "-1": 4.17, "-2": 5.83, "-3": 7.76}, "formation_energy_with_fermi_level_in_mid_gap_eV": 3.36, "growth_for_these_energies": {"favours_the_defect": "most", "chemical_potentials_from_elements_at_0_K_eV": {"O": -4.97, "P": -0.11}, "in_equilibrium_with": ["the phases into which the crystal would decompose, in its place", "elemental Sn", "solid BeP₂ from the Materials Project", "solid BeO from the Materials Project", "solid SnP from our own calculations"]}, "unpaired_electrons": {"+1": 0, "0": 1, "-1": 0}, "capture_of_a_carrier": {"charge_before": 0, "captures": "electron", "zero_phonon_line_eV": 0.92, "relaxation_energy_eV": 0.55, "mean_phonon_energy_meV": 27, "huang_rhys_factor": 20.2, "classical_barrier_to_nonradiative_capture_eV": 0.06, "emission_peak_if_radiative_eV": null, "emission_width_at_300_K_eV": null}}, "structure": {"cell": {"a": 5.298, "c": 10.646}, "sites": [["Be", "2a", 0, 0, 0], ["Be", "2c", 0, 0.5, 0.25], ["Sn", "2b", 0, 0, 0.5], ["Ge", "2d", 0, 0.5, 0.75], ["P", "8g", 0.2121, 0.235, 0.1302]], "relaxed_in": "r²SCAN", "starting_structure": "a calculated one from the Open Quantum Materials Database"}, "ground_state": {"method": "r²SCAN", "program": "our DFT code", "energy_above_hull_meV_per_atom": 15, "magnetic_order": "none"}, "notes_on_the_results": {"notes": ["Aligned by the mean electrostatic potential, HSE06's valence-band top lies 0.29 eV below r²SCAN's, and its conduction-band bottom 0.16 eV above r²SCAN's, whose gap is 1.18 eV with the supercell's settings. These values leave out spin–orbit coupling, which narrows the ground state's gap by 0.03 eV. Unless it is said below, a deep level stays put while those edges move, so its depth changes by that edge's shift.", "At a charge of +1, it has 2 Be at 1.67 Å and 1 Sn at 2.15 Å, where P had 2 Be at 2.18 to 2.20 Å, 1 Ge at 2.35 Å and 1 Sn at 2.49 Å (of which 1 Ge is now 3.20 Å away), and lies 0.5 Å off the site. At a charge of 0, with one unpaired electron and 48% of the atoms' spin on one Ge, it has 2 Be at 1.66 Å and 1 Sn at 2.14 Å, where P had 2 Be at 2.18 to 2.20 Å, 1 Ge at 2.35 Å and 1 Sn at 2.49 Å (of which 1 Ge is now 2.97 Å away), and lies 0.6 Å off the site. At a charge of −1, it has 2 Be at 1.60 Å and 1 Sn at 2.21 Å, where P had 2 Be at 2.18 to 2.20 Å, 1 Ge at 2.35 Å and 1 Sn at 2.49 Å (of which 1 Ge is now 2.99 Å away), and lies 0.8 Å off the site.", "These energies put the crystal 15 meV per atom above its competing phases of other formulas, which is within the functional's error, so it is taken as level with them, which narrows the chemical potentials' range or fixes them.", "At a charge of 0 the defect can capture an electron from the conduction-band bottom, which frees 0.92 eV. The atoms then move, by 5.8 amu^½ Å in mass-weighted distance, and give 0.55 eV to phonons, so the emission peaks at 0.37 eV. Of that relaxation, 0.04 eV is the correction for the cell's size, mostly for the ions' polarisation beyond it. The motion and its forces are only those within the cell. By the forces that set off that motion, the phonons' mean energy is 27 meV, and so the Huang–Rhys factor is 20. That makes the band 0.29 eV wide at half its height in the cold, and 0.42 eV at 300 K. The two states' parabolas cross 0.06 eV up, which is the classical barrier to capture without light. Any error in HSE06's gap passes into these energies. Stiff modes rule the phonons' mean energy, so the Huang–Rhys factor is a lower bound. By these energies so much of what the capture frees goes to phonons that it would hardly give light, so its peak and width are only for information. In our tests in GaN, this method's emission peaks were 0.15 to 0.9 eV too low.", "Not every starting structure settled in the search for a distortion that traps a hole at a charge of −1, so a lower state at a charge of 0 may have been missed.", "These further numbers aren't settled. At a charge of 0 the search for a trapped hole found one that is bound by 0.61 eV, but its level reached the gap's other edge, where this method can't follow it. The distortion that traps the hole costs 0.46 eV, so that its light would peak at 0.56 eV.", "The size correction reaches 1.9 eV, so the energy at a charge of −3 is less sure. Only the nearest neighbours are listed, so longer bonds may be left out."], "on_the_method": {"known_error": "Twenty donors' levels were 0.15 eV from measured ones on average, but the seven deeper than 0.1 eV were 0.4 off and the worst 1.4; formation energies were 0.5 eV off for Schottky and Frenkel pairs, nearly all in halides, and a like calculation of neutral oxygen vacancies was 0.8 eV off."}}, "run_times": {"this_property": ["Our DFT code, r²SCAN single point (8 atoms, 75 k-points): 8 s on 4 vCPUs (Intel Xeon Platinum 8259CL).", "Our DFT code, HSE06 single point with band energies, 2 runs (8 atoms, 5×5×5 k-mesh): 53 s (bands at 1 k-point) and 65 s (bands at 3 k-points) on 16 vCPUs (Intel Xeon).", "Our DFT code, r²SCAN single point with band energies (8 atoms, 128 k-points, bands at 4 k-points): 6 s on 4 vCPUs (AMD EPYC).", "Our DFT code, r²SCAN DFPT Γ-point phonons, permittivity and Born charges with their ground state (8 atoms, 144 k-points, further k-points of its own for the field's response): 26 s on 16 vCPUs (AMD EPYC).", "pydefect, finite-size charge corrections, 25 runs: 2 to 3 s each on 4 vCPUs, summing to 58 s.", "Its runs, timed or not, include those on the perfect crystal, and any on an element, but not those behind its hull of competing phases."]}}